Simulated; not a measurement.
{"formula": "Ta2C", "space_group": "P-3m1", "property": "dilute substitutional solute", "of": {"solute": "Zn"}, "method": {"name": "r²SCAN supercell, relaxed in a fixed cell and corrected for its strain", "program": "dft", "known_error": "In pure non-magnetic metals, plain r²SCAN missed 22 measured heats of solution by 0.13 eV on average and up to 0.5, 32 changes of volume by 0.6 Å³ and up to 3.8, with transition metals' the worst, and 18 bindings with a vacancy by 0.07 eV and up to 0.2, and all three heats at saturation were 0.3 to 0.7 eV too high; no compound was checked."}, "notes": ["One atom of Zn took the place of one of Ta or C in a supercell of 54 atoms that repeats every 9.3 Å, and the atoms were relaxed in the fixed cell. Each of two unlike sites was calculated.", "No site between the atoms was calculated. Each relaxation kept its starting symmetry, so a lower form with less would have been missed. Zero-point motion and the entropy of vibrations are left out.", "The values leave out spin–orbit coupling."], "caution": "The crystal's structure or ground state is in some doubt; see the notes after the results.", "structure": {"cell": {"a": 3.11, "c": 4.943}, "sites": [["Ta", "2d", "1/3", "2/3", 0.2534], ["C", "1a", 0, 0, 0]], "relaxed_in": "r²SCAN", "starting_structure": "a measured one from the Crystallography Open Database"}, "values": {"replaces": "Ta", "heat_of_solution_from_its_element_eV": 2.39, "chemical_potential_of_the_replaced_atom_for_that_heat_from_its_element_eV": -0.64, "heat_of_solution_at_saturation_eV": 2.4, "change_of_volume_Å3_per_solute_atom": -0.8, "strongest_binding_with_a_neighbouring_vacancy_that_is_not_rare_at_that_chemical_potential_eV": 1.38, "that_vacancy_is_of": "C"}, "ground_state": {"method": "r²SCAN", "program": "dft", "energy_above_hull_meV_per_atom": 0, "magnetic_order": "none"}, "notes_on_the_results": {"notes": ["Its heat of solution on Ta is 2.39 eV, counted from hcp Zn (space group P6_3/mmc). That is for the growth of the host that favours the solute most, with a chemical potential, counted from the element at 0 K, of −0.64 eV for Ta, in equilibrium with solid Ta₄C₃ from our own calculations. It would be 4.05 eV on C, in the growth that favours each. So those differences aren't site preferences. In a growth in which the host is poorest in Ta, the Zn prefers the site of Ta to that of C by 2.94 eV. In a growth in which the host is poorest in C, the Zn prefers the site of Ta to that of C by 1.03 eV. At saturation the heat on Ta is 2.40 eV, with chemical potentials, counted from the elements at 0 K, of −0.01 eV for Zn and −0.64 eV for Ta, in equilibrium with solid Ta₄C₃ from our own calculations and solid Ta₃Zn₃C from Alexandria. That heat depends on how stable solid Ta₄C₃ and solid Ta₃Zn₃C really are, for which only a predicted structure was used. The higher that is, the less dissolves.", "Relaxing moves the nearest atoms: 3 C by 0.06 Å outwards on average. By the cell's stress and the host's bulk modulus, each atom of Zn would shrink the crystal by 0.8 Å³, or 6% of a mean atom's volume. No moment was put on the solute.", "Its binding energy with a vacancy of C at 2.19 Å is 1.38 eV, so they attract. There the Zn, which is on Ta, moves 0.07 Å away from the empty site. With other neighbours it is 0.83 eV for Ta at 3.03 Å, −0.02 eV for Ta at 3.11 Å and −0.54 eV for Ta at 3.08 Å. Each is counted from the solute and the vacancy in cells of their own, with every cell corrected for its strain. A lone vacancy takes 2.69 eV on C and 4.81 eV on Ta, in the growth for which the heat of solution is given. A kind that takes over 0.3 eV more than the cheapest is rare, and its binding doesn't count.", "The remaining notes are on the crystal's structure and ground state.", "Learned potentials relaxed some other structures of this formula and put them higher, and DFT didn't calculate them, so one may still be lower."]}, "run_times": {"this_property": ["Choice of a supercell: 4 s on 16 vCPUs (Intel Xeon).", "r²SCAN single point, 3 runs (3 atoms, 4,374 k-points): 35 to 93 s each on 4 vCPUs, summing to 2.8 min.", "r²SCAN single point, 16 runs: from 26 s (53 atoms, 3×3×3 k-mesh, spin-polarised) to 5.8 min (53 atoms, 243 k-points) on 16 vCPUs (AMD EPYC), summing to 30 min.", "r²SCAN relaxation in a fixed cell, 16 runs (3×3×3 k-mesh): from 18 s (54 atoms, 4 steps) to 90 s (53 atoms, 6 steps) on 16 vCPUs (AMD EPYC), summing to 12 min.", "Together these used 11 vCPU-hours.", "Its runs, timed or not, include those on the perfect crystal, but not any shared ones behind its elements' energies and its competing phases."]}}